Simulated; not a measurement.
{"formula": "CuAgZnGa", "space_group": "P4mm", "property": "Bader charges", "method": {"name": "r²SCAN, with Bader's analysis of the density", "program": "our DFT code", "known_error": "In our tests on over 100 crystals, our DFT code's and VASP's mean charges of an element differed by 0.01 e in the median, and by about 0.3 e at most, in perchlorates, where our DFT code's match a calculation with all the electrons."}, "notes": ["A Bader charge is not an oxidation state: in a salt it's usually smaller, and in an alloy it also counts how the atoms share the space.", "Our own script averages the atoms' charges, and gives any maximum of the density on a bond between two like atoms of a non-metal or metalloid to those atoms.", "Electrons between the atoms, as in an electride, count as an atom's unless the density has a maximum there."], "values": {"mean_charges_e": {"Cu": -0.18, "Ag": -0.17, "Zn": 0.22, "Ga": 0.14}, "mean_basin_volumes_Å3": {"Cu": 12.9, "Ag": 17.4, "Zn": 13.1, "Ga": 14.7}}, "structure": {"cell": {"a": 2.808, "c": 7.37}, "sites": [["Cu", "1a", 0, 0, 0], ["Ag", "1a", 0, 0, 0.49], ["Zn", "1b", 0.5, 0.5, 0.2205], ["Ga", "1b", 0.5, 0.5, 0.7778]], "relaxed_in": "r²SCAN", "starting_structure": "a calculated one from the Alexandria database"}, "ground_state": {"method": "r²SCAN", "program": "our DFT code", "energy_above_hull_meV_per_atom": 80, "magnetic_order": "none"}, "run_times": {"this_property": ["Our DFT code, r²SCAN single point with Bader charges (4 atoms, 3,468 k-points): 19 s on 4 vCPUs (AMD EPYC)."]}}